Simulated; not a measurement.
{"material": "Sc₃Si₅ on c-BN(110)", "family": "contacts to nitride semiconductors", "design": {"semiconductor": "c-BN", "face": "(110)", "contact": "Sc3Si5"}, "name": "Sc₃Si₅ on c-BN(110)", "semiconductor": "c-BN", "semiconductor_face": "(110)", "contact": "Sc3Si5", "contact_structure": "AlB₂ type with ordered vacancies", "contact_space_group": "P-62m", "spin": "none, so any magnetic order is left out", "terminating_element": null, "segregated_element": null, "method": "Periodic cells of alternating semiconductor and contact, each with two interfaces and its own orientation of the contact, which takes the strain. The learned potential PET-MAD chose each cell's endings and arrangement. Our DFT code then relaxed all but the semiconductor's middle in r²SCAN (PAW, 480 eV). A barrier joins r²SCAN's Fermi level to the bulk's HSE06 band edges through the electrostatic potential in that middle, with spin–orbit coupling in the valence edge. It and the interface energy are means of the cell's two interfaces. The interface energy is against the bulk semiconductor and the strained contact, whose strain energy is the learned potential's, at the chemical potentials given, which are in the middle of any range that is left free, and against the pure element for any added atoms. That with no reservoir has each cell at the potentials that favour it least, of those that the two crystals allow. A relaxation has settled once its forces are under 0.12 eV/Å and the next step promises under 0.03 eV, or once they are under 0.35 eV/Å and two steps have gained under 0.03 eV.", "check_against_measurements": {"summary": "This method failed its comparison with measurements on such contacts. Against published electron barriers of 13 contacts on GaN and AlN, it was 1.16 eV off (root mean square), though studies of n-type and p-type layers differ by more than that among themselves. Within one study, the difference between two contacts was 1.00 eV off, which is worse than the 0.42 eV of predicting none. AlGaN₂, BN, most compounds and interface energies are unchecked. That comparison came before the search was made to favour stoichiometric faces, and a rerun of most of its cases was still worse than predicting none. The calculated gaps of GaN and AlN are 3.15 and 5.61 eV, against a measured 3.43 (Liu et al., MRS Proceedings) and 6.02 (Physical Review B 82, 075208, 2010). So these values are this method's, and aren't known to be a real contact's.", "properties": {}}, "notes": ["every interface is clean and at 0 K; the search lets the outer 3 to 4 Å of each crystal mix, which for a reactive metal can take up most or all of the contact, as that may be only 11 Å thick", "the search is short and can miss the lowest arrangement, and the barriers have no image lowering or band bending", "the k-mesh is shifted to leave out the zone's centre, so states at a band's very edge aren't sampled; a negative barrier means that the Fermi level lies in the band, and its size is rough", "VASP supplied the band edges' small steps from the k-mesh to the true extrema, and the spin–orbit shift", "in choosing the cells, any more or less N than a stoichiometric face has was priced at whichever end of the semiconductor's range of chemical potentials favours it least"], "caution": "Some of these results are doubtful; see the notes after them.", "electron_barrier_eV": 2.7, "hole_barrier_eV": 3.09, "hse06_band_gap_eV": 5.78, "interface_energy_J_per_m2": 3.02, "interface_energy_with_no_reservoir_J_per_m2": 3.54, "values_are": "means over the cells", "cells_without_a_result": 0, "barrier_standard_error_eV": 0.19, "barrier_standard_error_is": "from the 0.27 eV by which such a contact's cells usually scatter", "chemical_potentials_against_the_elements_eV": {"B": -1.32, "N": -1.32, "Sc": -0.86, "Si": -0.51}, "cells": [{"contact_face": "(11-21)", "contact_strains_percent": [6.2, -4.4], "area_angstrom2": 55.4, "formula": "B90N90Sc20Si26", "electron_barrier_eV": 2.84, "hole_barrier_eV": 2.94, "interface_energy_J_per_m2": 2.97, "rough_electron_barriers_at_the_semiconductors_upper_and_lower_faces_from_the_field_in_its_middle_eV": [2.6, 3.09], "k_mesh": [4, 4, 1], "largest_force_eV_per_angstrom": 0.14, "relaxation_settled": false, "thickest_mixed_layer_angstrom": 0.0, "contact_atoms": 46, "contact_atoms_over_3.6_angstrom_from_the_semiconductors": 32, "structure_from_the_learned_potential": {"lattice_angstrom": [[0.0, 7.227, 0.0], [-7.665, 0.0, 0.0], [-2.702, 0.855, 34.503]], "species": ["Si", "Si", "Sc", "Sc", "Sc", "Si", "Si", "Si", "Si", "Sc", "Sc", "Sc", "Sc", "Si", "Si", "N", "B", "N", "N", "B", "N", "B", "N", "B", "N", "B", "B", "N", "B", "N", "N", "N", "B", "B", "B", "N", "B", "N", "B", "N", "N", "B", "N", "B", "B", "N", "N", "N", "B", "B", "B", "B", "B", "B", "N", "N", "N", "N", "N", "B", "B", "N", "B", "N", "N", "B", "B", "B", "B", "N", "B", "B", "N", "N", "N", "N", "N", "N", "N", "N", "N", "B", "B", "B", "B", "B", "B", "N", "N", "N", "N", "N", "N", "B", "B", "B", "B", "B", "B", "N", "N", "N", "N", "N", "N", "B", "B", "B", "B", "B", "B", "N", "N", "N", "N", "N", "N", "B", "B", "B", "B", "B", "B", "N", "N", "N", "N", "N", "N", "B", "B", "B", "B", "B", "B", "N", "N", "N", "N", "N", "N", "B", "B", "B", "B", "B", "B", "N", "B", "B", "B", "B", "N", "N", "N", "B", "B", "N", "N", "B", "B", "B", "N", "B", "N", "N", "N", "B", "N", "N", "B", "B", "N", "B", "B", "B", "B", "N", "N", "B", "N", "N", "N", "B", "B", "B", "B", "N", "B", "N", "N", "N", "N", "N", "B", "Sc", "Sc", "Sc", "Sc", "Si", "Si", "Si", "Si", "Sc", "Si", "Sc", "Sc", "Si", "Si", "Si", "Si", "Si", "Sc", "Sc", "Sc", "Si", "Si", "Si", "Si", "Si", "Sc", "Sc", "Sc", "Si", "Si", "Si"], "cartesian_positions_angstrom": [[-5.996, 3.043, -14.513], [-0.267, 4.94, -14.503], [-5.16, 5.727, -14.4], [-0.03, 0.762, -14.204], [-2.719, 3.37, -14.222], [-2.259, 6.118, -13.856], [-4.73, 1.173, -13.713], [-0.455, 3.025, -12.684], [-3.653, 5.174, -12.192], [-0.446, 5.624, -11.841], [-2.605, 0.928, -11.779], [-5.447, 3.046, -11.74], [-5.418, 7.06, -11.423], [-0.017, 1.141, -11.322], [-2.164, 3.75, -11.11], [-2.528, 2.641, -9.674], [-3.895, 1.843, -9.613], [0.008, 6.177, -9.602], [-5.137, 2.725, -9.586], [-1.185, 1.838, -9.561], [-2.557, 6.324, -9.547], [-6.435, 1.918, -9.523], [-5.122, 6.241, -9.503], [-1.324, 5.444, -9.484], [-0.0, 2.745, -9.454], [-6.395, 5.494, -9.337], [-3.811, 5.579, -9.382], [-3.828, 4.48, -8.347], [-0.004, 7.202, -8.319], [-3.843, 0.889, -8.338], [-1.268, 0.868, -8.324], [-6.396, 0.868, -8.329], [-5.117, 3.591, -8.306], [-2.553, 0.02, -8.319], [-2.552, 3.599, -8.288], [-6.385, 4.474, -8.265], [-0.008, 3.607, -8.264], [-1.295, 4.485, -8.282], [-5.116, 0.012, -8.264], [-2.562, 2.688, -7.044], [-0.001, 6.308, -7.031], [-3.842, 1.796, -7.029], [-5.109, 2.697, -7.037], [-1.269, 1.793, -7.017], [-6.389, 1.798, -7.011], [-2.563, 6.332, -7.03], [-5.109, 6.324, -7.004], [0.0, 2.699, -6.998], [-1.29, 5.42, -6.998], [-6.385, 5.418, -6.98], [-3.829, 5.43, -6.989], [-2.55, 3.607, -5.742], [-0.001, 0.003, -5.746], [-5.11, 3.599, -5.749], [-1.28, 0.902, -5.75], [-3.843, 0.907, -5.749], [-6.385, 0.899, -5.749], [-3.831, 4.508, -5.753], [-1.282, 4.512, -5.746], [-0.002, 3.608, -5.733], [-2.559, 0.007, -5.742], [-6.385, 4.514, -5.739], [-5.111, 0.001, -5.726], [-2.558, 2.71, -4.477], [0.002, 6.316, -4.478], [-3.831, 1.809, -4.464], [-6.388, 1.812, -4.47], [-1.279, 1.811, -4.468], [-1.282, 5.419, -4.469], [-5.108, 2.71, -4.47], [-3.837, 5.42, -4.462], [-6.381, 5.417, -4.459], [-0.002, 2.714, -4.464], [-5.11, 6.323, -4.466], [-2.562, 6.321, -4.472], [-1.278, 4.517, -3.194], [-1.278, 0.903, -3.194], [-6.387, 4.517, -3.194], [-6.387, 0.903, -3.194], [-3.832, 4.517, -3.194], [-3.832, 0.903, -3.194], [0.0, 0.0, -3.194], [0.0, 3.613, -3.194], [-5.11, 0.0, -3.194], [-5.11, 3.613, -3.194], [-2.555, 0.0, -3.194], [-2.555, 3.613, -3.194], [0.0, 6.323, -1.916], [0.0, 2.71, -1.916], [-5.11, 6.323, -1.916], [-5.11, 2.71, -1.916], [-2.555, 6.323, -1.916], [-2.555, 2.71, -1.916], [-6.387, 1.807, -1.916], [-6.387, 5.42, -1.916], [-3.832, 1.807, -1.916], [-3.832, 5.42, -1.916], [-1.278, 1.807, -1.916], [-1.278, 5.42, -1.916], [-6.387, 0.903, -0.639], [-6.387, 4.517, -0.639], [-3.832, 0.903, -0.639], [-3.832, 4.517, -0.639], [-1.278, 0.903, -0.639], [-1.278, 4.517, -0.639], [-5.11, 3.613, -0.639], [-5.11, 7.227, -0.639], [-2.555, 3.613, -0.639], [-2.555, 7.227, -0.639], [0.0, 3.613, -0.639], [0.0, 7.227, -0.639], [-5.11, 2.71, 0.639], [-5.11, 6.323, 0.639], [-2.555, 2.71, 0.639], [-2.555, 6.323, 0.639], [-7.665, 2.71, 0.639], [-7.665, 6.323, 0.639], [-3.832, 5.42, 0.639], [-3.832, 1.807, 0.639], [-1.278, 5.42, 0.639], [-1.278, 1.807, 0.639], [-6.387, 5.42, 0.639], [-6.387, 1.807, 0.639], [-3.832, 4.517, 1.916], [-3.832, 0.903, 1.916], [-1.278, 4.517, 1.916], [-1.278, 0.903, 1.916], [-6.387, 4.517, 1.916], [-6.387, 0.903, 1.916], [-2.555, 0.0, 1.916], [-2.555, 3.613, 1.916], [0.0, 0.0, 1.916], [0.0, 3.613, 1.916], [-5.11, 0.0, 1.916], [-5.11, 3.613, 1.916], [-2.555, 6.323, 3.194], [-2.555, 2.71, 3.194], [0.0, 6.323, 3.194], [0.0, 2.71, 3.194], [-5.11, 6.323, 3.194], [-5.11, 2.71, 3.194], [-1.278, 1.807, 3.194], [-1.278, 5.42, 3.194], [-6.387, 1.807, 3.194], [-6.387, 5.42, 3.194], [-3.832, 1.807, 3.194], [-3.832, 5.42, 3.194], [-1.28, 4.505, 4.47], [-5.106, -0.005, 4.462], [-7.661, 3.607, 4.467], [-2.56, 3.602, 4.457], [-2.553, 0.001, 4.462], [-3.834, 4.509, 4.473], [-3.834, 0.893, 4.47], [-6.385, 0.894, 4.476], [-5.11, 3.61, 4.466], [-7.665, -0.004, 4.467], [-6.386, 4.512, 4.485], [-1.276, 0.896, 4.484], [-1.273, 5.422, 5.698], [-6.387, 1.807, 5.714], [-3.829, 5.423, 5.717], [-2.567, 2.69, 5.734], [-3.837, 1.795, 5.719], [-5.107, 6.314, 5.744], [-2.55, 6.315, 5.749], [-7.66, 2.696, 5.759], [-6.387, 5.431, 5.738], [-0.002, 6.325, 5.754], [-5.115, 2.697, 5.748], [-1.282, 1.803, 5.749], [-2.569, 3.58, 6.999], [-1.281, 4.458, 7.004], [-5.1, -0.014, 7.02], [-5.117, 3.606, 7.014], [-7.655, 3.606, 7.025], [-2.545, 0.005, 7.017], [-3.844, 4.478, 7.026], [-3.821, 0.856, 7.031], [-0.016, 0.005, 7.033], [-6.389, 0.87, 7.054], [-6.386, 4.5, 7.069], [-1.284, 0.881, 7.081], [-1.29, 5.528, 7.989], [-6.374, 1.965, 8.054], [-3.837, 5.517, 8.135], [-3.822, 1.852, 8.18], [-2.581, 2.708, 8.254], [-6.384, 5.54, 8.228], [-0.036, 6.247, 8.258], [-7.643, 2.652, 8.308], [-5.092, 6.312, 8.306], [-2.539, 6.219, 8.306], [-5.108, 2.646, 8.312], [-1.3, 1.892, 8.314], [-3.749, 3.291, 10.059], [-0.934, 6.034, 10.252], [-4.118, 7.04, 10.321], [-7.269, 2.778, 10.509], [-1.772, 1.267, 10.589], [-6.084, 5.145, 10.792], [-4.932, 2.092, 12.085], [-0.216, 4.671, 12.549], [-7.06, 0.034, 12.723], [-2.199, 6.605, 12.546], [-2.034, 2.314, 13.017], [-4.668, 4.772, 13.028], [-6.81, 2.742, 13.324], [-4.219, 0.272, 13.298], [-2.225, 4.655, 14.317], [-7.614, 1.425, 15.114], [-5.672, 6.776, 15.094], [-4.838, 2.18, 15.266], [-7.311, 4.486, 15.386], [-2.377, 7.112, 15.384], [-4.33, 4.908, 15.713], [-1.933, 2.635, 15.724], [-7.758, 6.669, 16.97], [-5.285, 3.638, 17.556], [-3.363, 1.796, 17.553], [-2.465, 4.435, 17.693], [-5.026, 6.667, 17.823], [-7.755, 2.023, 17.853], [-2.122, -0.082, 18.18], [-7.275, 4.725, 18.208], [-5.452, 1.68, 19.369]]}, "structure_relaxed_in_r2scan": {"lattice_angstrom": [[0.0, 7.227, 0.0], [-7.665, 0.0, 0.0], [-2.995, 0.684, 34.308]], "species": ["Si", "Si", "Sc", "Sc", "Sc", "Si", "Si", "Si", "Si", "Sc", "Sc", "Sc", "Sc", "Si", "Si", "N", "B", "N", "N", "B", "N", "B", "N", "B", "N", "B", "B", "N", "B", "N", "N", "N", "B", "B", "B", "N", "B", "N", "B", "N", "N", "B", "N", "B", "B", "N", "N", "N", "B", "B", "B", "B", "B", "B", "N", "N", "N", "N", "N", "B", "B", "N", "B", "N", "N", "B", "B", "B", "B", "N", "B", "B", "N", "N", "N", "N", "N", "N", "N", "N", "N", "B", "B", "B", "B", "B", "B", "N", "N", "N", "N", "N", "N", "B", "B", "B", "B", "B", "B", "N", "N", "N", "N", "N", "N", "B", "B", "B", "B", "B", "B", "N", "N", "N", "N", "N", "N", "B", "B", "B", "B", "B", "B", "N", "N", "N", "N", "N", "N", "B", "B", "B", "B", "B", "B", "N", "N", "N", "N", "N", "N", "B", "B", "B", "B", "B", "B", "N", "B", "B", "B", "B", "N", "N", "N", "B", "B", "N", "N", "B", "B", "B", "N", "B", "N", "N", "N", "B", "N", "N", "B", "B", "N", "B", "B", "B", "B", "N", "N", "B", "N", "N", "N", "B", "B", "B", "B", "N", "B", "N", "N", "N", "N", "N", "B", "Sc", "Sc", "Sc", "Sc", "Si", "Si", "Si", "Si", "Sc", "Si", "Sc", "Sc", "Si", "Si", "Si", "Si", "Si", "Sc", "Sc", "Sc", "Si", "Si", "Si", "Si", "Si", "Sc", "Sc", "Sc", "Si", "Si", "Si"], "cartesian_positions_angstrom": [[-5.93, 3.143, -14.447], [-0.174, 5.072, -14.42], [-5.022, 5.862, -14.416], [-0.017, 0.801, -14.115], [-2.747, 3.43, -14.062], [-2.167, 6.185, -13.682], [-4.713, 1.318, -13.559], [-0.419, 3.066, -12.72], [-3.651, 5.233, -12.088], [-0.3, 5.62, -11.705], [-2.581, 0.851, -11.528], [-5.548, 3.263, -11.613], [-5.403, 7.127, -11.339], [0.034, 1.196, -11.303], [-2.108, 3.79, -11.094], [-2.525, 2.644, -9.692], [-3.908, 1.812, -9.62], [-0.012, 6.217, -9.575], [-5.126, 2.698, -9.57], [-1.174, 1.858, -9.535], [-2.546, 6.365, -9.562], [-6.427, 1.903, -9.522], [-5.112, 6.299, -9.467], [-1.33, 5.459, -9.49], [0.013, 2.75, -9.469], [-6.379, 5.462, -9.493], [-3.817, 5.606, -9.437], [-3.819, 4.501, -8.355], [-0.002, 7.209, -8.336], [-3.834, 0.918, -8.311], [-1.263, 0.9, -8.316], [-6.397, 0.887, -8.313], [-5.116, 3.61, -8.334], [-2.55, 0.034, -8.32], [-2.553, 3.614, -8.301], [-6.378, 4.504, -8.293], [0.003, 3.633, -8.284], [-1.301, 4.502, -8.284], [-5.113, 0.026, -8.278], [-2.556, 2.704, -7.044], [-0.003, 6.317, -7.029], [-3.838, 1.812, -7.034], [-5.109, 2.713, -7.026], [-1.265, 1.808, -7.025], [-6.392, 1.81, -7.023], [-2.558, 6.334, -7.018], [-5.106, 6.328, -7.002], [0.0, 2.715, -6.995], [-1.288, 5.426, -7.012], [-6.384, 5.422, -7.016], [-3.829, 5.435, -7.013], [-2.555, 3.616, -5.753], [0.001, -0.0, -5.753], [-5.114, 3.611, -5.751], [-1.276, 0.904, -5.747], [-3.831, 0.907, -5.746], [-6.385, 0.901, -5.746], [-3.833, 4.514, -5.755], [-1.281, 4.517, -5.742], [0.001, 3.612, -5.737], [-2.555, 0.005, -5.746], [-6.387, 4.518, -5.741], [-5.106, 0.002, -5.738], [-2.555, 2.712, -4.475], [-0.001, 6.324, -4.47], [-3.832, 1.809, -4.473], [-6.389, 1.807, -4.471], [-1.277, 1.808, -4.471], [-1.278, 5.42, -4.47], [-5.11, 2.71, -4.468], [-3.83, 5.421, -4.471], [-6.386, 5.422, -4.469], [-0.0, 2.711, -4.461], [-5.107, 6.324, -4.463], [-2.554, 6.324, -4.466], [-1.278, 4.517, -3.194], [-1.278, 0.903, -3.194], [-6.387, 4.517, -3.194], [-6.387, 0.903, -3.194], [-3.832, 4.517, -3.194], [-3.832, 0.903, -3.194], [0.0, 0.0, -3.194], [0.0, 3.613, -3.194], [-5.11, 0.0, -3.194], [-5.11, 3.613, -3.194], [-2.555, 0.0, -3.194], [-2.555, 3.613, -3.194], [0.0, 6.323, -1.916], [0.0, 2.71, -1.916], [-5.11, 6.323, -1.916], [-5.11, 2.71, -1.916], [-2.555, 6.323, -1.916], [-2.555, 2.71, -1.916], [-6.387, 1.807, -1.916], [-6.387, 5.42, -1.916], [-3.832, 1.807, -1.916], [-3.832, 5.42, -1.916], [-1.278, 1.807, -1.916], [-1.278, 5.42, -1.916], [-6.387, 0.903, -0.639], [-6.387, 4.517, -0.639], [-3.832, 0.903, -0.639], [-3.832, 4.517, -0.639], [-1.278, 0.903, -0.639], [-1.278, 4.517, -0.639], [-5.11, 3.613, -0.639], [-5.11, 7.227, -0.639], [-2.555, 3.613, -0.639], [-2.555, 7.227, -0.639], [0.0, 3.613, -0.639], [0.0, 7.227, -0.639], [-5.11, 2.71, 0.639], [-5.11, 6.323, 0.639], [-2.555, 2.71, 0.639], [-2.555, 6.323, 0.639], [-7.665, 2.71, 0.639], [-7.665, 6.323, 0.639], [-3.832, 5.42, 0.639], [-3.832, 1.807, 0.639], [-1.278, 5.42, 0.639], [-1.278, 1.807, 0.639], [-6.387, 5.42, 0.639], [-6.387, 1.807, 0.639], [-3.832, 4.517, 1.916], [-3.832, 0.903, 1.916], [-1.278, 4.517, 1.916], [-1.278, 0.903, 1.916], [-6.387, 4.517, 1.916], [-6.387, 0.903, 1.916], [-2.555, 0.0, 1.916], [-2.555, 3.613, 1.916], [0.0, 0.0, 1.916], [0.0, 3.613, 1.916], [-5.11, 0.0, 1.916], [-5.11, 3.613, 1.916], [-2.555, 6.323, 3.194], [-2.555, 2.71, 3.194], [0.0, 6.323, 3.194], [0.0, 2.71, 3.194], [-5.11, 6.323, 3.194], [-5.11, 2.71, 3.194], [-1.278, 1.807, 3.194], [-1.278, 5.42, 3.194], [-6.387, 1.807, 3.194], [-6.387, 5.42, 3.194], [-3.832, 1.807, 3.194], [-3.832, 5.42, 3.194], [-1.276, 4.514, 4.462], [-5.109, -0.004, 4.472], [-7.662, 3.613, 4.471], [-2.561, 3.612, 4.465], [-2.556, -0.001, 4.471], [-3.836, 4.516, 4.472], [-3.832, 0.9, 4.474], [-6.387, 0.903, 4.469], [-5.108, 3.612, 4.473], [-7.663, 0.001, 4.465], [-6.387, 4.515, 4.484], [-1.276, 0.903, 4.474], [-1.271, 5.426, 5.699], [-6.387, 1.817, 5.723], [-3.839, 5.421, 5.755], [-2.56, 2.71, 5.735], [-3.828, 1.805, 5.746], [-5.11, 6.326, 5.748], [-2.549, 6.318, 5.746], [-7.661, 2.712, 5.752], [-6.381, 5.426, 5.764], [0.003, 6.33, 5.737], [-5.111, 2.709, 5.754], [-1.283, 1.813, 5.752], [-2.578, 3.622, 7.022], [-1.27, 4.472, 6.996], [-5.096, 0.002, 7.051], [-5.104, 3.625, 7.054], [-7.646, 3.614, 7.057], [-2.542, -0.004, 7.05], [-3.845, 4.508, 7.033], [-3.813, 0.876, 7.046], [-0.016, 0.026, 7.026], [-6.388, 0.896, 7.031], [-6.383, 4.509, 7.093], [-1.287, 0.905, 7.046], [-1.286, 5.567, 7.948], [-6.377, 1.957, 8.076], [-3.844, 5.45, 8.325], [-3.793, 1.847, 8.239], [-2.578, 2.745, 8.252], [-6.385, 5.556, 8.307], [-0.041, 6.289, 8.242], [-7.654, 2.647, 8.322], [-5.109, 6.354, 8.271], [-2.509, 6.232, 8.296], [-5.101, 2.635, 8.316], [-1.311, 1.882, 8.29], [-4.034, 3.557, 10.023], [-1.038, 6.499, 10.144], [-4.437, 6.839, 10.319], [-7.58, 2.548, 10.519], [-2.437, 1.426, 10.209], [-6.411, 5.038, 10.672], [-5.163, 2.022, 11.99], [-0.484, 4.548, 12.353], [-7.225, -0.087, 12.743], [-2.516, 6.344, 12.39], [-2.19, 2.084, 12.878], [-5.037, 4.698, 12.994], [-7.072, 2.627, 13.239], [-4.448, 0.182, 13.213], [-2.544, 4.466, 14.23], [-7.851, 1.293, 15.062], [-5.884, 6.688, 15.06], [-5.021, 2.117, 15.087], [-7.566, 4.365, 15.29], [-2.647, 6.991, 15.295], [-4.567, 4.812, 15.655], [-2.154, 2.514, 15.63], [-7.995, 6.57, 16.866], [-5.482, 3.481, 17.476], [-3.563, 1.731, 17.409], [-2.585, 4.434, 17.514], [-5.213, 6.534, 17.789], [-8.034, 1.951, 17.787], [-2.329, -0.131, 18.087], [-7.448, 4.638, 18.109], [-5.771, 1.537, 19.353]]}}, {"contact_face": "(11-21)", "contact_strains_percent": [6.2, -4.4], "area_angstrom2": 55.4, "formula": "B84N84Sc19Si25", "electron_barrier_eV": 2.55, "hole_barrier_eV": 3.23, "interface_energy_J_per_m2": 3.07, "k_mesh": [4, 4, 1], "largest_force_eV_per_angstrom": 0.218, "relaxation_settled": true, "thickest_mixed_layer_angstrom": 0.0, "contact_atoms": 44, "contact_atoms_over_3.6_angstrom_from_the_semiconductors": 32, "structure_from_the_learned_potential": {"lattice_angstrom": [[0.0, 7.227, 0.0], [-7.665, 0.0, 0.0], [-2.827, -1.781, 32.842]], "species": ["Si", "Si", "Sc", "Sc", "Sc", "Si", "Si", "Si", "Si", "Sc", "Sc", "Sc", "Si", "N", "N", "N", "N", "B", "B", "N", "N", "B", "B", "B", "B", "N", "N", "N", "B", "N", "N", "B", "B", "B", "B", "B", "N", "B", "N", "N", "N", "B", "N", "B", "N", "N", "B", "B", "B", "N", "N", "N", "N", "B", "B", "N", "B", "B", "B", "N", "B", "N", "N", "N", "N", "N", "N", "B", "B", "B", "B", "B", "B", "N", "N", "N", "N", "N", "N", "B", "B", "B", "B", "B", "B", "N", "N", "N", "N", "N", "N", "B", "B", "B", "B", "B", "B", "N", "N", "N", "N", "N", "N", "B", "B", "B", "B", "B", "B", "N", "N", "N", "N", "N", "N", "B", "B", "B", "B", "B", "B", "N", "N", "N", "N", "N", "N", "B", "B", "B", "B", "B", "B", "B", "B", "B", "B", "B", "N", "B", "N", "N", "N", "N", "N", "B", "B", "B", "B", "N", "N", "N", "N", "N", "B", "N", "B", "N", "B", "B", "B", "B", "N", "B", "N", "B", "N", "N", "N", "B", "B", "B", "B", "B", "N", "N", "N", "N", "N", "N", "B", "Sc", "Sc", "Sc", "Sc", "Si", "Si", "Si", "Si", "Si", "Sc", "Sc", "Sc", "Si", "Si", "Si", "Si", "Si", "Sc", "Sc", "Sc", "Si", "Si", "Si", "Si", "Si", "Sc", "Sc", "Sc", "Si", "Si", "Si"], "cartesian_positions_angstrom": [[-5.819, 3.833, -12.902], [-0.114, 1.968, -12.844], [-4.888, 1.228, -12.706], [-7.383, 6.176, -12.521], [-2.59, 3.448, -12.517], [-4.388, 5.715, -12.236], [-2.031, 0.686, -11.977], [-0.276, 3.832, -11.162], [-5.423, 6.915, -10.509], [-5.416, 4.231, -10.281], [-2.356, 5.562, -10.174], [-7.607, 1.397, -10.175], [-4.305, 1.857, -9.977], [-3.849, 0.903, -8.35], [-1.298, 4.472, -8.333], [-1.24, 0.827, -8.34], [-3.81, 4.443, -8.324], [-5.148, 0.027, -8.313], [-2.545, 0.076, -8.264], [-6.354, 4.417, -8.278], [-6.439, 0.846, -8.255], [-7.655, 3.726, -8.213], [-5.082, 3.59, -8.148], [-2.547, 3.757, -8.073], [-0.007, 0.118, -8.022], [-5.107, 6.291, -7.087], [-2.549, 2.663, -7.07], [-0.005, 2.689, -7.058], [-6.361, 5.377, -7.048], [-2.567, 6.311, -7.06], [-7.665, 6.259, -7.044], [-3.84, 5.416, -7.048], [-1.269, 1.796, -7.031], [-1.292, 5.418, -7.019], [-3.834, 1.78, -7.025], [-6.392, 1.792, -7.004], [-5.1, 2.649, -6.997], [-5.11, -0.024, -5.75], [-3.83, 0.879, -5.763], [-1.277, 0.886, -5.762], [-1.292, 4.514, -5.75], [-2.558, -0.013, -5.739], [-6.377, 4.497, -5.746], [-0.003, 3.619, -5.733], [-3.833, 4.51, -5.759], [-6.386, 0.887, -5.738], [-5.102, 3.592, -5.722], [-2.56, 3.613, -5.72], [-7.657, -0.007, -5.705], [-5.108, 6.307, -4.479], [-7.668, 2.7, -4.481], [-2.555, 2.699, -4.481], [-2.556, 6.311, -4.475], [-3.833, 1.795, -4.468], [-6.384, 5.41, -4.468], [-5.109, 2.698, -4.466], [-1.277, 1.796, -4.47], [-3.832, 5.413, -4.468], [-1.28, 5.417, -4.458], [-0.001, 6.311, -4.472], [-6.387, 1.798, -4.46], [-1.278, 4.517, -3.194], [-1.278, 0.903, -3.194], [-6.387, 4.517, -3.194], [-6.387, 0.903, -3.194], [-3.832, 4.517, -3.194], [-3.832, 0.903, -3.194], [0.0, 0.0, -3.194], [0.0, 3.613, -3.194], [-5.11, 0.0, -3.194], [-5.11, 3.613, -3.194], [-2.555, 0.0, -3.194], [-2.555, 3.613, -3.194], [0.0, 6.323, -1.916], [0.0, 2.71, -1.916], [-5.11, 6.323, -1.916], [-5.11, 2.71, -1.916], [-2.555, 6.323, -1.916], [-2.555, 2.71, -1.916], [-6.387, 1.807, -1.916], [-6.387, 5.42, -1.916], [-3.832, 1.807, -1.916], [-3.832, 5.42, -1.916], [-1.278, 1.807, -1.916], [-1.278, 5.42, -1.916], [-6.387, 0.903, -0.639], [-6.387, 4.517, -0.639], [-3.832, 0.903, -0.639], [-3.832, 4.517, -0.639], [-1.278, 0.903, -0.639], [-1.278, 4.517, -0.639], [-5.11, 3.613, -0.639], [-5.11, 7.227, -0.639], [-2.555, 3.613, -0.639], [-2.555, 7.227, -0.639], [0.0, 3.613, -0.639], [0.0, 7.227, -0.639], [-5.11, 2.71, 0.639], [-5.11, 6.323, 0.639], [-2.555, 2.71, 0.639], [-2.555, 6.323, 0.639], [-7.665, 2.71, 0.639], [-7.665, 6.323, 0.639], [-3.832, 5.42, 0.639], [-3.832, 1.807, 0.639], [-1.278, 5.42, 0.639], [-1.278, 1.807, 0.639], [-6.387, 5.42, 0.639], [-6.387, 1.807, 0.639], [-3.832, 4.517, 1.916], [-3.832, 0.903, 1.916], [-1.278, 4.517, 1.916], [-1.278, 0.903, 1.916], [-6.387, 4.517, 1.916], [-6.387, 0.903, 1.916], [-2.555, 0.0, 1.916], [-2.555, 3.613, 1.916], [0.0, 0.0, 1.916], [0.0, 3.613, 1.916], [-5.11, 0.0, 1.916], [-5.11, 3.613, 1.916], [-2.555, 6.323, 3.194], [-2.555, 2.71, 3.194], [0.0, 6.323, 3.194], [0.0, 2.71, 3.194], [-5.11, 6.323, 3.194], [-5.11, 2.71, 3.194], [-1.278, 1.807, 3.194], [-1.278, 5.42, 3.194], [-6.387, 1.807, 3.194], [-6.387, 5.42, 3.194], [-3.832, 1.807, 3.194], [-3.832, 5.42, 3.194], [-5.113, -0.002, 4.462], [-5.112, 3.614, 4.459], [-0.005, 0.0, 4.46], [-2.549, -0.004, 4.462], [-2.55, 3.608, 4.46], [-3.831, 4.506, 4.467], [-0.001, 3.601, 4.469], [-3.834, 0.889, 4.471], [-6.393, 4.506, 4.476], [-6.388, 0.896, 4.482], [-1.275, 4.502, 4.48], [-1.281, 0.896, 4.483], [-3.831, 5.418, 5.701], [-6.395, 5.424, 5.711], [-3.833, 1.807, 5.707], [-6.388, 1.809, 5.732], [-7.672, 6.318, 5.743], [-5.112, 6.315, 5.752], [-5.11, 2.706, 5.748], [-2.556, 2.7, 5.746], [-2.555, 6.315, 5.75], [-1.278, 5.412, 5.73], [-0.003, 2.699, 5.761], [-1.279, 1.796, 5.754], [-3.834, 4.477, 7.014], [-2.559, 3.602, 7.018], [-0.016, -0.008, 7.014], [-5.113, 0.0, 7.024], [-5.115, 3.61, 7.022], [-6.389, 4.488, 7.039], [-2.546, -0.002, 7.029], [-3.84, 0.859, 7.043], [-0.002, 3.59, 7.043], [-6.389, 0.863, 7.067], [-1.282, 0.875, 7.068], [-1.281, 4.47, 7.06], [-3.821, 5.538, 8.029], [-3.857, 1.95, 8.06], [-6.375, 5.563, 8.073], [-6.38, 1.905, 8.172], [-1.284, 5.471, 8.189], [-2.6, 2.684, 8.269], [-7.661, 6.244, 8.277], [-5.113, 2.661, 8.301], [-7.631, 2.688, 8.308], [-2.569, 6.248, 8.314], [-5.082, 6.201, 8.329], [-1.294, 1.89, 8.348], [-0.824, 0.026, 10.034], [-2.92, 2.466, 10.367], [-6.996, 3.158, 10.401], [-3.96, 6.191, 10.478], [-1.438, 4.817, 10.814], [-6.009, 0.716, 10.85], [-4.666, 3.84, 12.05], [-0.112, 1.329, 12.468], [-2.025, 6.688, 12.487], [-6.932, 5.939, 12.706], [-4.545, 1.174, 13.049], [-1.812, 3.714, 13.14], [-6.602, 3.213, 13.275], [-4.012, 5.68, 13.313], [-2.166, 1.408, 14.46], [-5.508, 6.39, 15.077], [-7.413, 4.519, 15.089], [-4.632, 3.764, 15.26], [-7.151, 1.476, 15.347], [-2.185, 6.108, 15.381], [-4.218, 1.027, 15.745], [-1.738, 3.385, 15.791], [-7.557, 6.515, 16.936], [-3.193, 4.194, 17.58], [-5.109, 2.329, 17.568], [-2.308, 1.523, 17.655], [-4.854, 6.54, 17.88], [-7.538, 3.958, 17.832], [-1.912, 6.068, 18.182], [-7.115, 1.252, 18.176], [-5.197, 4.279, 19.371]]}, "structure_relaxed_in_r2scan": {"lattice_angstrom": [[0.0, 7.227, 0.0], [-7.665, 0.0, 0.0], [-2.819, -1.641, 32.698]], "species": ["Si", "Si", "Sc", "Sc", "Sc", "Si", "Si", "Si", "Si", "Sc", "Sc", "Sc", "Si", "N", "N", "N", "N", "B", "B", "N", "N", "B", "B", "B", "B", "N", "N", "N", "B", "N", "N", "B", "B", "B", "B", "B", "N", "B", "N", "N", "N", "B", "N", "B", "N", "N", "B", "B", "B", "N", "N", "N", "N", "B", "B", "N", "B", "B", "B", "N", "B", "N", "N", "N", "N", "N", "N", "B", "B", "B", "B", "B", "B", "N", "N", "N", "N", "N", "N", "B", "B", "B", "B", "B", "B", "N", "N", "N", "N", "N", "N", "B", "B", "B", "B", "B", "B", "N", "N", "N", "N", "N", "N", "B", "B", "B", "B", "B", "B", "N", "N", "N", "N", "N", "N", "B", "B", "B", "B", "B", "B", "N", "N", "N", "N", "N", "N", "B", "B", "B", "B", "B", "B", "B", "B", "B", "B", "B", "N", "B", "N", "N", "N", "N", "N", "B", "B", "B", "B", "N", "N", "N", "N", "N", "B", "N", "B", "N", "B", "B", "B", "B", "N", "B", "N", "B", "N", "N", "N", "B", "B", "B", "B", "B", "N", "N", "N", "N", "N", "N", "B", "Sc", "Sc", "Sc", "Sc", "Si", "Si", "Si", "Si", "Si", "Sc", "Sc", "Sc", "Si", "Si", "Si", "Si", "Si", "Sc", "Sc", "Sc", "Si", "Si", "Si", "Si", "Si", "Sc", "Sc", "Sc", "Si", "Si", "Si"], "cartesian_positions_angstrom": [[-5.865, 3.756, -12.848], [-0.132, 1.906, -12.811], [-4.899, 1.139, -12.691], [-7.422, 6.157, -12.474], [-2.697, 3.401, -12.383], [-4.448, 5.654, -12.177], [-2.049, 0.662, -11.928], [-0.351, 3.812, -11.128], [-5.415, 6.955, -10.466], [-5.574, 4.266, -10.243], [-2.44, 5.551, -10.101], [-7.679, 1.38, -10.153], [-4.248, 1.975, -9.897], [-3.857, 0.955, -8.336], [-1.304, 4.502, -8.305], [-1.24, 0.86, -8.321], [-3.812, 4.48, -8.294], [-5.143, 0.061, -8.332], [-2.553, 0.042, -8.392], [-6.358, 4.445, -8.255], [-6.448, 0.869, -8.259], [-7.658, 3.761, -8.211], [-5.065, 3.593, -8.169], [-2.551, 3.768, -8.079], [-0.014, 0.153, -7.996], [-5.108, 6.328, -7.075], [-2.546, 2.69, -7.042], [-0.003, 2.717, -7.05], [-6.357, 5.412, -7.06], [-2.564, 6.343, -7.036], [-7.665, 6.285, -7.021], [-3.829, 5.454, -7.065], [-1.265, 1.81, -7.063], [-1.305, 5.444, -7.038], [-3.833, 1.8, -7.037], [-6.395, 1.818, -7.034], [-5.101, 2.679, -6.98], [-5.108, 0.002, -5.764], [-3.83, 0.902, -5.755], [-1.273, 0.912, -5.751], [-1.284, 4.526, -5.741], [-2.556, 0.005, -5.762], [-6.379, 4.521, -5.743], [0.001, 3.633, -5.745], [-3.833, 4.528, -5.749], [-6.391, 0.907, -5.74], [-5.104, 3.616, -5.724], [-2.558, 3.63, -5.723], [-7.664, 0.008, -5.71], [-5.108, 6.323, -4.48], [-7.664, 2.713, -4.477], [-2.554, 2.707, -4.474], [-2.554, 6.328, -4.473], [-3.835, 1.804, -4.472], [-6.383, 5.419, -4.471], [-5.111, 2.708, -4.462], [-1.275, 1.807, -4.473], [-3.83, 5.424, -4.472], [-1.283, 5.424, -4.465], [0.0, 6.321, -4.466], [-6.387, 1.806, -4.466], [-1.278, 4.517, -3.194], [-1.278, 0.903, -3.194], [-6.387, 4.517, -3.194], [-6.387, 0.903, -3.194], [-3.832, 4.517, -3.194], [-3.832, 0.903, -3.194], [0.0, 0.0, -3.194], [0.0, 3.613, -3.194], [-5.11, 0.0, -3.194], [-5.11, 3.613, -3.194], [-2.555, 0.0, -3.194], [-2.555, 3.613, -3.194], [0.0, 6.323, -1.916], [0.0, 2.71, -1.916], [-5.11, 6.323, -1.916], [-5.11, 2.71, -1.916], [-2.555, 6.323, -1.916], [-2.555, 2.71, -1.916], [-6.387, 1.807, -1.916], [-6.387, 5.42, -1.916], [-3.832, 1.807, -1.916], [-3.832, 5.42, -1.916], [-1.278, 1.807, -1.916], [-1.278, 5.42, -1.916], [-6.387, 0.903, -0.639], [-6.387, 4.517, -0.639], [-3.832, 0.903, -0.639], [-3.832, 4.517, -0.639], [-1.278, 0.903, -0.639], [-1.278, 4.517, -0.639], [-5.11, 3.613, -0.639], [-5.11, 7.227, -0.639], [-2.555, 3.613, -0.639], [-2.555, 7.227, -0.639], [0.0, 3.613, -0.639], [0.0, 7.227, -0.639], [-5.11, 2.71, 0.639], [-5.11, 6.323, 0.639], [-2.555, 2.71, 0.639], [-2.555, 6.323, 0.639], [-7.665, 2.71, 0.639], [-7.665, 6.323, 0.639], [-3.832, 5.42, 0.639], [-3.832, 1.807, 0.639], [-1.278, 5.42, 0.639], [-1.278, 1.807, 0.639], [-6.387, 5.42, 0.639], [-6.387, 1.807, 0.639], [-3.832, 4.517, 1.916], [-3.832, 0.903, 1.916], [-1.278, 4.517, 1.916], [-1.278, 0.903, 1.916], [-6.387, 4.517, 1.916], [-6.387, 0.903, 1.916], [-2.555, 0.0, 1.916], [-2.555, 3.613, 1.916], [0.0, 0.0, 1.916], [0.0, 3.613, 1.916], [-5.11, 0.0, 1.916], [-5.11, 3.613, 1.916], [-2.555, 6.323, 3.194], [-2.555, 2.71, 3.194], [0.0, 6.323, 3.194], [0.0, 2.71, 3.194], [-5.11, 6.323, 3.194], [-5.11, 2.71, 3.194], [-1.278, 1.807, 3.194], [-1.278, 5.42, 3.194], [-6.387, 1.807, 3.194], [-6.387, 5.42, 3.194], [-3.832, 1.807, 3.194], [-3.832, 5.42, 3.194], [-5.11, 0.002, 4.47], [-5.112, 3.611, 4.471], [-0.003, 0.0, 4.471], [-2.55, -0.002, 4.472], [-2.55, 3.608, 4.47], [-3.832, 4.512, 4.461], [-0.003, 3.607, 4.478], [-3.832, 0.9, 4.463], [-6.389, 4.512, 4.468], [-6.386, 0.901, 4.473], [-1.276, 4.512, 4.475], [-1.276, 0.901, 4.472], [-3.828, 5.422, 5.718], [-6.389, 5.428, 5.722], [-3.832, 1.807, 5.724], [-6.388, 1.81, 5.748], [-7.666, 6.323, 5.74], [-5.111, 6.324, 5.744], [-5.11, 2.708, 5.744], [-2.554, 2.705, 5.736], [-2.552, 6.322, 5.743], [-1.277, 5.418, 5.755], [0.004, 2.709, 5.756], [-1.275, 1.806, 5.763], [-3.822, 4.495, 7.003], [-2.55, 3.611, 7.029], [-0.011, 0.013, 7.037], [-5.107, 0.008, 7.044], [-5.105, 3.621, 7.051], [-6.384, 4.511, 7.037], [-2.544, 0.016, 7.05], [-3.842, 0.879, 7.023], [-0.003, 3.614, 7.064], [-6.386, 0.886, 7.062], [-1.276, 0.898, 7.052], [-1.279, 4.498, 7.063], [-3.802, 5.52, 8.076], [-3.864, 1.929, 8.089], [-6.377, 5.59, 8.078], [-6.384, 1.916, 8.218], [-1.289, 5.475, 8.278], [-2.596, 2.699, 8.237], [-7.653, 6.281, 8.264], [-5.108, 2.68, 8.294], [-7.643, 2.716, 8.294], [-2.568, 6.309, 8.281], [-5.08, 6.227, 8.303], [-1.305, 1.912, 8.365], [-0.804, 0.104, 9.975], [-3.069, 2.543, 10.268], [-7.13, 3.219, 10.39], [-4.061, 6.278, 10.387], [-1.607, 4.848, 10.572], [-5.979, 0.841, 10.702], [-4.737, 3.958, 11.908], [-0.063, 1.385, 12.398], [-2.035, 6.684, 12.309], [-6.889, 5.993, 12.591], [-4.597, 1.279, 12.96], [-1.775, 3.79, 13.0], [-6.621, 3.305, 13.191], [-4.036, 5.762, 13.213], [-2.241, 1.544, 14.382], [-5.537, 6.472, 15.005], [-7.429, 4.645, 15.001], [-4.596, 3.814, 15.136], [-7.162, 1.602, 15.282], [-2.248, 6.192, 15.3], [-4.262, 1.107, 15.66], [-1.721, 3.461, 15.697], [-7.592, 6.617, 16.831], [-3.2, 4.249, 17.475], [-5.131, 2.415, 17.477], [-2.25, 1.544, 17.5], [-4.851, 6.649, 17.805], [-7.57, 4.035, 17.749], [-1.927, 6.121, 18.092], [-7.119, 1.321, 18.121], [-5.218, 4.384, 19.293]]}}], "notes_on_the_results": {"notes": ["the relaxation of cell 1 stopped before it had settled, so those values aren't a fully relaxed interface's", "the search could add or remove atoms at the chemical potentials given, as if from a reservoir, and the interface energy includes what that gained; had the two crystals been their only source, with pure elements left over, the same cells would give 3.54 J/m², or less if those elements reacted in turn"]}, "run_times": ["structure search with the learned potential PET-MAD, 2 runs (212 to 226 atoms): 1,125 to 1,446 s each on 16 vCPUs (Intel Xeon).", "r²SCAN relaxation in our DFT code, 2 runs (212 to 226 atoms): 287 to 492 s each on 16 vCPUs (AMD EPYC, Intel Xeon).", "r²SCAN single point in our DFT code (226 atoms): 846 s on 16 vCPUs (AMD EPYC).", "r²SCAN single point in our DFT code (212 atoms): 122 s on 16 vCPUs (AMD EPYC)."]}